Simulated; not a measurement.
{"formula": "ZnC2O4", "space_group": "P2_1/c", "property": "orbital make-up of the electronic states", "method": {"name": "r²SCAN, with Löwdin's projections of the states", "program": "our DFT code", "known_error": "In our tests on 61 crystals, our DFT code and VASP agreed within 0.05 eV on a centre and 1 point on a share nine times in ten, but another choice of orbitals often changes a share by 10 to 60% of itself, and typically moves a centre by 0.1 eV, or by 0.3 for an early metal's d and 0.7 for a metal's p."}, "notes": ["Our DFT code projects the states on free atoms' orbitals, made orthogonal by Löwdin's method, and our own script averages over energy, so counts and shares are approximate.", "A shell's centre is the mean energy of the middle 80% of its filled states, over all its element's atoms, and its marks are the means around their 10% and 90% points. Its count includes its share of the bonds, so a formally empty shell has one too.", "In our tests against measurement (in arXiv:1505.05245 and arXiv:2007.11150), r²SCAN put the d states of Zn and Cd 1.6 to 3.2 eV too high.", "Energies are from the valence-band top, and states are counted down to −12 eV, or −17 for Zn 3d. A shell may have gaps between its marks, so its centre is a mean and needn't be a level. Weight in a distant band can pull a mark far out, and the centre too.", "The shares of the highest filled and the lowest empty state are means over any states that are degenerate with them. Those within 0.3 eV can differ, since a flatter band nearby can outweigh that state.", "The rest of the states lies in shells that aren't named, such as most elements' outer s, or in no orbital, as between the atoms. Most metals' empty p shells aren't projected on, so their neighbours' counts and shares take in part of that weight.", "The remaining notes are on the crystal's structure and ground state.", "The gap in r²SCAN is typically 20 to 30% too narrow, by our tests."], "caution": "Some of these results are doubtful; see the notes after them.", "structure": {"cell": {"a": 5.331, "b": 5.118, "c": 6.132, "beta": 119.68}, "sites": [["Zn", "2a", 0, 0, 0], ["C", "4e", 0.4554, 0.1182, 0.9101], ["O", "4e", 0.2015, 0.2029, 0.8223], ["O", "4e", 0.3574, 0.7099, 0.6351]], "relaxed_in": "r²SCAN", "starting_structure": "a calculated one from the Materials Project"}, "values": {"filled_shells": {"Zn 3d": {"electrons_per_atom": 10.0, "centre_eV": -4.33, "lower_mark_eV": -5.5, "upper_mark_eV": -2.7}, "C 2p": {"electrons_per_atom": 1.8, "centre_eV": -6.81, "lower_mark_eV": -11.2, "upper_mark_eV": -2.8}, "O 2p": {"electrons_per_atom": 4.8, "centre_eV": -3.9, "lower_mark_eV": -7.9, "upper_mark_eV": -1.0}}, "shares_within_0.3_eV_of_the_valence_band_top_percent": {"O 2p": 78, "Zn 3d": 18, "C 2p": 2, "the rest": 2}, "shares_within_0.3_eV_of_the_conduction_band_bottom_percent": {"C 2p": 47, "O 2p": 45, "the rest": 8}, "shares_of_the_highest_filled_state_percent": {"O 2p": 78, "Zn 3d": 18, "C 2p": 2, "the rest": 2}, "shares_of_the_lowest_empty_state_percent": {"C 2p": 45, "O 2p": 43, "the rest": 12}}, "ground_state": {"method": "r²SCAN", "program": "our DFT code", "energy_above_hull_meV_per_atom": 81, "magnetic_order": "none"}, "notes_on_the_results": {"notes": ["What a shell has below the lowest energy that is counted, as in the 2s bands of N, O and F, is left out, so its count can be short. That limit may run through a band here, so the marks and centres of C 2p may depend on it."]}, "run_times": {"this_property": ["Our DFT code, r²SCAN single point with density of states (14 atoms, 5×5×5 k-mesh, 1,452-point k-mesh for the density of states): 15 s on 16 vCPUs (AMD EPYC)."]}}